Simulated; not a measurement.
{"formula": "MnCoAs2", "space_group": "Pnnm", "property": "band gap", "method": {"name": "HSE06, without phonons or spin–orbit coupling", "program": "dft", "known_error": "In our tests HSE06 closed several narrow gaps, of up to 0.3 eV, and an optical one of 0.75 eV. A zero can also be false where the real crystal has a lower symmetry."}, "notes": ["The run keeps the crystal's symmetry, so it could miss a gap that needs orbitals or charges to order.", "The remaining notes are on the crystal's structure and ground state.", "The crystal's relaxation began in space group Pmn2_1 with 8 atoms in the primitive cell, and ended within 0.03 Å of the higher symmetry of space group Pnnm.", "r²SCAN puts the magnetic metals Cr, Fe and Co too low in energy beside many of their compounds, so one that has been made can seem unstable, most of all where that element is among its competing phases.", "r²SCAN can give a metal moments that are too large, or that the real one lacks, and can choose the wrong order."], "structure": {"cell": {"a": 5.23, "b": 6.378, "c": 3.723}, "sites": [["Mn", "2a", 0, 0, 0], ["Co", "2d", 0, 0.5, 0.5], ["As", "4g", 0.2348, 0.3387, 0]], "relaxed_in": "r²SCAN", "starting_structure": "a calculated one from the Open Quantum Materials Database"}, "values": {"band_gap_eV": 0.0}, "ground_state": {"method": "r²SCAN", "program": "dft", "energy_above_hull_meV_per_atom": 60, "band_gap_eV": 0.0, "magnetic_order": "ferromagnetic"}, "notes_on_the_results": {"notes": ["Neither spin has a gap at the Fermi level in HSE06."]}, "run_times": {"this_property": ["HSE06 single point with band energies (8 atoms, 175 k-points, bands at 10 k-points, spin-polarised): 74 s on 16 vCPUs (AMD EPYC).", "HSE06 single point (8 atoms, 175 k-points, spin-polarised): 59 s on 16 vCPUs (AMD EPYC).", "Together these used 35 vCPU-minutes."]}}